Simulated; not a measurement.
{"formula": "Hf2ON2", "space_group": "I4/mmm", "property": "point defect", "of": {"defect": "Hf vacancy"}, "method": {"name": "HSE06 supercell at one k-point, with the atoms held where r²SCAN left them after a search in PBEsol, and corrected for its size", "program": "VASP 6.6.1, with our DFT code for the band gap and the permittivities, and pydefect 0.10.1 for the correction", "known_error": "This sort of defect wasn't checked systematically, but donors' levels deeper than 0.1 eV were 0.3 eV from measured ones on average, and anion vacancies' 0.5 eV."}, "notes": ["Charges from +4 to −4 were calculated, in a supercell of 60 atoms whose images lie 10.9 Å apart. There, at one mean-value k-point, away from Γ, VASP relaxed 62 defect structures with PBEsol, and then, with r²SCAN, the best at each charge that the defect held. A relaxation stops, often at its first step in the second functional, once it is predicted to gain under 4 meV more in the first or 8 meV in the second, and that gain is counted. One that runs out of steps may have up to 50 meV left. The size correction (after Kumagai and Oba) uses a static permittivity of 6.4 to 15.0 by axis.", "At a charge of −2 or above, the vacancy's holes can bond the anions around it in many ways. So further starting structures brought those anions together, or moved one towards the empty site. The most promising new structures, if any, were also relaxed in r²SCAN, and count where it finds them clearly lower. A still lower one isn't ruled out.", "The remaining notes are on the crystal's structure and ground state.", "The gap in r²SCAN is typically 20 to 30% too narrow, by our tests."], "caution": "Some of these results are doubtful; see the notes after them.", "values": {"host_band_gap_eV": 3.02, "stable_charges": [4, 2, 1, -3, -4], "transition_levels": [{"charges": "+4/+2", "above_valence_band_eV": 0.47, "below_conduction_band_eV": 2.56}, {"charges": "+2/+1", "above_valence_band_eV": 1.43, "below_conduction_band_eV": 1.59}, {"charges": "+1/-3", "above_valence_band_eV": 1.48, "below_conduction_band_eV": 1.54}, {"charges": "-3/-4", "above_valence_band_eV": 1.55, "below_conduction_band_eV": 1.47}]}, "structure": {"cell": {"a": 3.991, "c": 10.852}, "sites": [["Hf", "4e", 0, 0, 0.179], ["O", "2a", 0, 0, 0], ["N", "4d", 0, 0.5, 0.25]], "relaxed_in": "r²SCAN", "starting_structure": "a calculated one from the Open Quantum Materials Database"}, "ground_state": {"method": "r²SCAN", "program": "our DFT code", "energy_above_hull_meV_per_atom": 46, "magnetic_order": "none"}, "notes_on_the_results": {"notes": ["VASP then ran HSE06 on ten of the defect's structures and on the perfect cell, with the atoms held. Those are the states that were stable in r²SCAN or might become so, and the hybrid hasn't tested any other charge. The valence-band top is the perfect cell's highest level, moved by r²SCAN's step from its k-point to the true top, and the gap of 3.0 eV is HSE06's by our DFT code. These values leave out spin–orbit coupling, which hardly changes the ground state's gap.", "A hybrid can put a charge's structures and spins in another order than r²SCAN does, and tends to favour bonds between anions. So any other one that r²SCAN had relaxed was to be repeated too, if by r²SCAN's differences of energy it would come within 0.2 eV of being stable in HSE06, or within 0.8 eV where it has more such bonds than r²SCAN's choice. That added two runs, at a charge of +3 and +1, but none of them changes the stable states.", "As the Fermi level rises through the gap, the defect's charge goes from +4 to +2, then +1, then −3, then −4. (+4/+2) lies 0.47 eV above the valence-band top and 2.56 eV below the conduction-band bottom. It takes more than one electron at once (negative U), and there the charge +3 lies 0.60 eV higher. (+2/+1) lies 1.43 eV above the valence-band top and 1.59 eV below the conduction-band bottom. (+1/−3) lies 1.48 eV above the valence-band top and 1.54 eV below the conduction-band bottom. It takes more than one electron at once (negative U), and there the charge 0 lies 0.14 eV higher, −1 lies 0.55 eV higher and −2 lies 0.33 eV higher. (−3/−4) lies 1.55 eV above the valence-band top and 1.47 eV below the conduction-band bottom.", "Counting from the valence-band top, the study from r²SCAN's energies, in the same gap, has (+4/+2) at 0.33 eV; (+2/−3) at 1.30 eV; (−3/−4) at 1.65 eV.", "At a charge of −4, its nearest O (at first 1.94 Å away) moves about 0.2 Å outwards, and its 4 nearest N (at first 2.14 Å away) move about 0.25 Å outwards. At a charge of −3, with one unpaired electron and 52% of the atoms' spin on two N, its nearest O (at first 1.94 Å away) moves about 0.2 Å outwards, and its 4 nearest N (at first 2.14 Å away) move about 0.25 Å outwards. At a charge of +1, with one unpaired electron and 55% of the atoms' spin on one N, one N atom nearby moves 2.1 Å, and then has 1 N at 1.36 Å and 1 O at 1.37 Å. At a charge of +2, one N atom nearby moves 2.1 Å, into the empty site, and then has 1 N at 1.28 Å and 1 O at 1.32 Å. At a charge of +4, one N atom nearby moves 2.9 Å, into the empty site, and then has 2 N at 1.30 to 1.37 Å and 1 O at 1.31 Å.", "At a charge of +2, HSE06 leaves a force of 1.1 eV/Å, net of any in the perfect cell, on an atom, so that state might gain up to some tenths of an eV by relaxing.", "At a charge of +4 it has in effect become N on Hf's site beside a vacancy of N. No barrier to that change was calculated, so a plain vacancy may persist, with other levels. Only the nearest neighbours are listed, so longer bonds may be left out.", "HSE06 often makes so wide a gap too narrow, by a few tenths of an eV or, in the widest, by over 2 eV, so levels may lie further from one edge or both than is given, and one just inside the true gap may be missed.", "The remaining notes are on the crystal's structure and ground state.", "The crystal's relaxation began in space group C2/m with 5 atoms in the primitive cell, and ended within 0.03 Å of the higher symmetry of space group I4/mmm.", "The crystal lies 46 meV per atom above another structure of this formula, one from the Materials Project in space group P1."]}, "run_times": {"this_property": ["Our DFT code, r²SCAN single point, 2 runs (5 atoms): 4 s (128 k-points) and 6 s (512 k-points) on 4 vCPUs (AMD EPYC).", "Our DFT code, HSE06 single point with band energies (5 atoms, 128 k-points, bands at 5 k-points): 42 s on 16 vCPUs (AMD EPYC).", "Our DFT code, r²SCAN single point with band energies (5 atoms, 243 k-points, bands at 4 k-points): 5 s on 4 vCPUs (AMD EPYC).", "Our DFT code, r²SCAN DFPT Γ-point phonons, permittivity and Born charges with their ground state (5 atoms, 192 k-points, 768-point k-mesh for the field's response in a reduced basis, 2,160-point k-mesh for the sum of the electric susceptibility): 2.3 min on 16 vCPUs (AMD EPYC).", "pydefect, finite-size charge corrections, 82 runs: 2 to 4 s each on 4 vCPUs, summing to 3.1 min.", "Its runs, timed or not, include those on the perfect crystal, and the semilocal search for the defect's structures."]}}